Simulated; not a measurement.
{"formula": "SrY2MnN4", "space_group": "Cmcm", "property": "altermagnetism and spin splitting", "method": {"name": "r²SCAN", "program": "dft", "known_error": "Its classing of a given order agreed with a second analysis for all 137 antiferromagnets in our tests, so it is as sure as the calculated order and structure."}, "notes": ["The remaining notes are on the crystal's structure and ground state.", "r²SCAN can give a metal moments that are too large, or that the real one lacks, and can choose the wrong order."], "caution": "The crystal's structure or ground state is in some doubt; see the notes after the results.", "structure": {"cell": {"a": 3.446, "b": 11.774, "c": 11.652}, "sites": [["Sr", "4c", 0, 0.098, 0.25], ["Y", "8f", 0, 0.3698, 0.0424], ["Mn", "4c", 0, 0.8252, 0.25], ["N", "4a", 0, 0, 0], ["N", "4c", 0, 0.3997, 0.25], ["N", "8f", 0, 0.2594, 0.6226]], "relaxed_in": "r²SCAN", "starting_structure": "a calculated one from the Alexandria database"}, "values": {"is_altermagnet": false, "largest_spin_moment_within_a_sphere_μB": 2.14}, "ground_state": {"method": "r²SCAN", "program": "dft", "energy_above_hull_meV_per_atom": 65, "magnetic_order": "antiferromagnetic"}, "notes_on_the_results": {"notes": ["In the calculated order, spins are parallel out to 6.13 Å, and opposed in all of the Mn–Mn pairs at 6.33 Å and in none at 6.89 Å. The real crystal's pattern can be another.", "It isn't an altermagnet, since an inversion takes one spin's atoms to the other's, which makes the two spins' bands the same at every k-point. None of the orders that were searched is one.", "The remaining notes are on the crystal's structure and ground state.", "Without a U, r²SCAN may turn an insulating nitride with moments into a metal: in our tests HSE06 opened a gap of over 0.3 eV in 12 of 40 such metals."]}}